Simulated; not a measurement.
{"formula": "FeO", "space_group": "P2_1/m", "property": "relaxed structure and ground state", "method": {"name": "PBE+D3", "program": "dft", "in_general": "The crystal is relaxed with density functional theory in a plane-wave PAW code, using PBE+D3, with spin. That is PBE, a GGA functional, with the D3(BJ) correction for dispersion forces. DFT starts from a learned potential's guess (PET-MAD or PET-OMat) where that lies near the starting structure, and from the starting structure too where the guess goes far. A few collinear magnetic orders are tried wherever a moment survives, and the relaxation keeps the starting symmetry unless such an order lowers it. All this is at 0 K, for perfectly ordered crystals, without zero-point energy, spin–orbit coupling or a Hubbard U.", "caveats": ["The ground state's runs didn't search the filling of the open d or f shell, so a state of lower energy, perhaps with a gap, may have been missed.", "Real wüstite lacks some of its Fe. This is ideal FeO, starting from the slightly rhombohedral cell that was measured at 10 K."]}, "values": {"volume_Å3_per_atom": 9.57, "density_g_per_cm3": 6.23, "formation_energy_eV_per_atom": -0.893, "band_gap_eV": 0.0, "magnetic_order": "antiferromagnetic", "net_spin_moment_μB_per_formula_unit": 0.0, "largest_atomic_spin_moment_μB": 3.29}, "structure": {"cell": {"a": 3.015, "b": 2.925, "c": 4.366, "beta": 96.24}, "sites": [["Fe", "2e", 0.2005, 0.25, 0.2145], ["O", "2e", 0.2842, 0.25, 0.7242]], "relaxed_in": "PBE+D3", "starting_structure": "a measured one from the Crystallography Open Database", "before_relaxation": {"space_group": "R-3m", "cell": {"a": 3.037, "c": 7.553}, "sites": [["Fe", "3a", 0, 0, 0], ["O", "3b", 0, 0, 0.5]]}}, "measured": ["The calculation began from the structure of COD 9002669 (Fjellvåg et al., American Mineralogist 87, 347, 2002)."], "notes_on_the_results": {"notes": ["Relaxed FeO: space group P2_1/m, 4 atoms in the primitive cell, 9.57 Å³ per atom, 6.23 g/cm³", "The crystal began in space group R-3m with 2 atoms in the primitive cell, and lost some of that symmetry.", "Neighbours: Fe has 6 O at 2.11 to 2.21 Å and 2 Fe at 2.57 Å [FeO₆ octahedron, angles 83 to 106°]. O has 6 Fe at 2.11 to 2.21 Å.", "Formation energy: −0.893 eV per atom, from ferromagnetic bcc Fe (space group Im-3m) and O₂ molecules.", "Magnetism: antiferromagnetic, with no net moment. Spins are parallel out to 3.11 Å, and opposed in all of the Fe–Fe pairs at 3.24 Å and in all at 3.26 Å. The spins form (001) layers 1.9 to 2.5 Å apart, two up and two down. The pairs that O bridges at over 140° are Fe–O–Fe at 4.20 Å (166°), all parallel; and Fe–O–Fe at 4.37 Å (167°), all opposed. The moments within atomic spheres, whose radii are about 0.4 of each atom's shortest bond and so grow with it, are Fe ±3.29, O ±0.22 μB.", "This is the lowest state found from 13 collinear starts. On one structure from earlier in the search, far from the final one, rougher runs with fewer k-points give the states these energies in meV per Fe, by the share of Fe–Fe pairs that are opposed: none at 2.91 Å, all at 3.10 Å and all at 4.26 Å, −61; none at 2.91 Å, half at 3.10 Å and half at 4.26 Å, −47; parallel, 0; this order (1/3 at 2.91 Å, 1/3 at 3.10 Å and 1/3 at 4.26 Å), +18.0. With each relaxed and with the full k-points, this state lies 56 meV per Fe below parallel spins. The order that is lowest in the list ends 29 meV per Fe above this one. The list leaves out further states, from +42 up.", "This order ends lower than in the list, after a relaxation that strains the crystal by up to 3.2% and shifts atoms by up to 0.21 Å.", "Parallel spins gain 30 meV per Fe by a distortion that changes the crystal's symmetry, to which an opposed order led, and the comparison allows for that.", "Band gap (PBE+D3): none, so it is a metal. The density of states at the Fermi level, averaged over about 0.1 eV, is 0.51 per eV per atom."]}, "run_times": {"this_calculation": ["PBE+D3 single point, 17 runs: from 1 s (2 atoms, 432 k-points, spin-polarised) to 15 s (8 atoms, 256 k-points, spin-polarised, light settings) on 4 vCPUs, summing to 72 s.", "PBE+D3 single point, 2 runs (8 atoms, 1,152 k-points, spin-polarised): 14 to 15 s each on 16 vCPUs.", "PBE+D3 relaxation, 6 runs (spin-polarised): from 10 s (2 atoms, 22×22×22 k-mesh, 3 steps) to 45 s (8 atoms, 432 k-points, 8 steps) on 4 vCPUs, summing to 2.5 min.", "PBE+D3 relaxation, 5 runs (spin-polarised): from 17 s (4 atoms, 5,776 k-points, 4 steps) to 71 s (8 atoms, 432 k-points, 23 steps) on 16 vCPUs, summing to 2.9 min.", "PBE+D3 single point with band energies (8 atoms, 1,152 k-points, bands at 716 k-points, spin-polarised): 18 s on 16 vCPUs (AMD EPYC).", "s-dftd3, D3 dispersion energies at several volumes (8 atoms): 1 s on 4 vCPUs (AMD EPYC).", "Together these used 73 vCPU-minutes."]}}